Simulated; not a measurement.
{"formula": "Y3Se", "space_group": "P-6m2", "property": "orbital make-up of the electronic states", "method": {"name": "r²SCAN+rVV10, with Löwdin's projections of the states", "program": "our DFT code", "known_error": "In our tests on 61 crystals, our DFT code and VASP agreed within 0.05 eV on a centre and 1 point on a share nine times in ten, but another choice of orbitals often changes a share by 10 to 60% of itself, and typically moves a centre by 0.1 eV, or by 0.3 for an early metal's d and 0.7 for a metal's p."}, "notes": ["Our DFT code projects the states on free atoms' orbitals, made orthogonal by Löwdin's method, and our own script averages over energy, so counts and shares are approximate.", "A shell's centre is the mean energy of the middle 80% of its filled states, over all its element's atoms, and its marks are the means around their 10% and 90% points. Its count includes its share of the bonds, so a formally empty shell has one too.", "Energies are from the Fermi level, and states are counted down to −17 eV. A shell may have gaps between its marks, so its centre is a mean and needn't be a level. Weight in a distant band can pull a mark far out, and the centre too.", "Densities of states are of both spins, and are converged to about 5%, except beside narrow peaks and in dips. Those at the Fermi level are averaged over about 0.1 eV, so beside a steep edge they take in its tail.", "The rest of the states lies in shells that aren't named, such as most elements' outer s, or in no orbital, as between the atoms. Most metals' empty p shells aren't projected on, so their neighbours' counts and shares take in part of that weight.", "The d shell of Y is wide enough to take in part of the neighbours' states, so its weight in the filled states and at the Fermi level can be too high.", "These states are calculated without spin–orbit coupling, which would split Se 4p.", "The remaining notes are on the crystal's structure and ground state.", "r²SCAN+rVV10 can give a metal moments that are too large, or that the real one lacks, and can choose the wrong order."], "caution": "The crystal's structure or ground state is in some doubt; see the notes after the results.", "values": {"filled_shells": {"Y 4d": {"electrons_per_atom": 2.0, "centre_eV": -1.42, "lower_mark_eV": -5.3, "upper_mark_eV": -0.2}, "Se 4p": {"electrons_per_atom": 4.6, "centre_eV": -4.26, "lower_mark_eV": -5.4, "upper_mark_eV": -2.6}}, "states_at_the_fermi_level_per_eV_per_atom": 0.64, "mean_states_per_eV_per_atom_in_ranges_from_the_fermi_level": {"−1.5 to 0 eV": 0.85, "−0.3 to 0 eV": 0.81, "0 to 0.3 eV": 0.72, "0 to 1.5 eV": 1.11}, "shares_at_the_fermi_level_percent": {"Y 4d": 90, "Se 4p": 2, "the rest": 8}, "states_at_the_fermi_level_per_eV_per_atom_of_its_element": {"Y 4d": 0.77, "Se 4p": 0.055}}, "structure": {"cell": {"a": 3.741, "c": 9.639}, "sites": [["Y", "1a", 0, 0, 0], ["Y", "2h", "1/3", "2/3", 0.2978], ["Se", "1b", 0, 0, 0.5]], "relaxed_in": "r²SCAN+rVV10", "starting_structure": "a calculated one from the Alexandria database"}, "ground_state": {"method": "r²SCAN+rVV10", "program": "our DFT code", "energy_above_hull_meV_per_atom": 88, "magnetic_order": "antiferromagnetic", "kind_of_order_is_decided_in_this_method": false}, "notes_on_the_results": {"notes": ["Within 1.5 eV of the Fermi level the density of states, per eV and atom and averaged over about 0.1 eV, is highest (1.64) at +1.15 eV. Within 1.5 eV of the Fermi level it is lowest (0.47) at the lower end of that range.", "The remaining notes are on the crystal's structure and ground state.", "Another structure of this formula, one from Alexandria in space group R-3m, lies 46 meV per atom below the crystal.", "The magnetic order is undecided, since the lowest states are too close to rank with confidence."]}, "run_times": {"this_property": ["Our DFT code, r²SCAN+rVV10 single point with density of states (8 atoms, 363 k-points, 1,600-point k-mesh for the density of states, spin-polarised): 58 s on 16 vCPUs (Intel Xeon)."]}}